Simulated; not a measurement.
{"formula": "RbYO2", "space_group": "R-3m", "property": "point defect", "of": {"defect": "interstitial Rb"}, "method": {"name": "DD-RSH-CAM supercell at one k-point, with the atoms held where r²SCAN left them after a search in PBEsol, and corrected for its size", "program": "VASP 6.6.1, with our DFT code for the band gap and the permittivities, and pydefect 0.10.1 for the correction"}, "notes": ["Charges from +1 to −1 were calculated, in a supercell of 48 atoms whose images lie 9.7 Å apart. There, at one mean-value k-point, away from Γ, VASP relaxed six defect structures with PBEsol, and then, with r²SCAN, the best at each charge that the defect held. A relaxation stops, often at its first step in the second functional, once it is predicted to gain under 4 meV more in the first or 8 meV in the second, and that gain is counted. One that runs out of steps may have up to 50 meV left. The size correction (after Kumagai and Oba) uses a static permittivity of 9.9 to 16.1 by axis.", "Only its likeliest places were calculated, so a lower one may have been missed. Only the nearest neighbours are listed, so longer bonds may be left out.", "In our tests on nine oxides of Zn, Cd or main-group metals, DD-RSH-CAM's gap was always wider than the measured one, by 0.7 eV on average. So this gap may be too wide, and levels may lie nearer one edge or both than is given.", "The remaining notes are on the crystal's structure and ground state.", "The gap in r²SCAN is typically 20 to 30% too narrow, by our tests."], "caution": "Some of these results are doubtful; see the notes after them.", "values": {"host_band_gap_eV": 6.81, "stable_charges": [1, 0], "further_charges_may_be_stable": true, "transition_levels": [{"charges": "+1/0", "above_valence_band_eV": 6.39, "below_conduction_band_eV": 0.42}]}, "structure": {"cell": {"a": 3.482, "c": 19.517}, "sites": [["Rb", "3a", 0, 0, 0], ["Y", "3b", 0, 0, 0.5], ["O", "6c", 0, 0, 0.2253]], "relaxed_in": "r²SCAN", "starting_structure": "a calculated one from the Materials Project"}, "ground_state": {"method": "r²SCAN", "program": "our DFT code", "energy_above_hull_meV_per_atom": 0, "magnetic_order": "none"}, "notes_on_the_results": {"notes": ["VASP then ran DD-RSH-CAM on three of the defect's structures and on the perfect cell, with the atoms held. Those are the states that were stable in r²SCAN or might become so, and the hybrid hasn't tested any other charge. The valence-band top is the perfect cell's highest level, moved by r²SCAN's step from its k-point to the true top, and the gap of 6.8 eV is DD-RSH-CAM's by our DFT code. DD-RSH-CAM's share of exact exchange falls from 100% at short range to 29% at long range, which is the inverse of the crystal's electronic permittivity, and is half way between at 0.3 Å.", "As the Fermi level rises through the gap, the defect's charge goes from +1 to 0. (+1/0) lies 6.39 eV above the valence-band top and 0.42 eV below the conduction-band bottom. No negative state was found to be stable in the gap (but no starting structure put a second electron into the first one's distortion).", "Counting from the valence-band top, the study from r²SCAN's energies, in HSE06's gap of 5.2 eV, has (+1/0) at 4.89 eV. That puts (+1/0) 0.28 eV below HSE06's conduction-band bottom. That study's energy at a charge of 0 isn't plain r²SCAN's, whose self-interaction tends to spread a carrier. The trapped electron's energy is taken from its orbital, as calculated in the same structure without that carrier. Not all of that study's levels are settled.", "At a charge of +1, it has 4 O at 2.57 to 2.69 Å, 3 Rb at 2.81 Å and 1 Y at 2.96 Å, and 2 Rb atoms have moved 0.7 to 0.9 Å away from it. At a charge of 0, with one unpaired electron and 65% of the atoms' spin on one Y and two Rb, it has 4 O at 2.54 to 2.79 Å, 3 Rb at 2.81 Å and 1 Y at 3.00 Å, and 2 Rb atoms have moved 0.6 to 0.8 Å away from it.", "These further numbers aren't settled. Another state at a charge of 0 isn't counted, since a carrier has a wide orbital, which in so small a cell gains too much by exchange with itself. If it is counted, then by DD-RSH-CAM's own states, at +1 and 0, (+1/0) lies 0.49 eV below the conduction-band bottom. The energy of so spread an electron depends on the cell. At its one k-point, the perfect crystal's lowest empty level lies 0.37 eV above the conduction-band bottom, and the electron gains up to 0.55 eV by exchange with itself.", "Another form of this crystal is 2 meV per atom lower, so this one may be unstable to a distortion that this supercell can't hold."], "on_the_method": {"known_error": "This sort of defect wasn't checked systematically, but donors' levels deeper than 0.1 eV were 0.4 eV from measured ones on average, and anion vacancies' 0.2 eV."}}, "run_times": {"this_property": ["Our DFT code, r²SCAN DFPT permittivity and Born charges with their ground state (4 atoms, 196 k-points, further k-points of its own for the field's response): 5 s on 4 vCPUs (Intel Xeon 6975P-C).", "Our DFT code, RPA@r²SCAN dielectric matrix at one q-point with its ground state (4 atoms, 16 k-points, 613 empty bands, 150 eV screening cutoff): 8 s on 4 vCPUs (Intel Xeon).", "Our DFT code, DD-RSH-CAM single point (4 atoms, 81 k-points): 11 s on 16 vCPUs (Intel Xeon).", "Our DFT code, DD-RSH-CAM's screened stand-in single point with band energies (4 atoms, 81 k-points, bands at 2 k-points): 17 s on 16 vCPUs (Intel Xeon).", "Our DFT code, r²SCAN single point (4 atoms, 196 k-points): 5 s on 4 vCPUs (AMD EPYC).", "Our DFT code, HSE06 single point with band energies (4 atoms, 81 k-points, bands at 2 k-points): 13 s on 16 vCPUs (AMD EPYC).", "Our DFT code, r²SCAN single point with band energies (4 atoms, 432 k-points, bands at 4 k-points): 6 s on 4 vCPUs (AMD EPYC).", "Our DFT code, r²SCAN DFPT Γ-point phonons, permittivity and Born charges with their ground state (4 atoms, 196 k-points, further k-points of its own for the field's response): 11 s on 4 vCPUs (AMD EPYC 9R45).", "pydefect, finite-size charge corrections, 10 runs: 2 to 4 s each on 4 vCPUs, summing to 22 s.", "Its runs, timed or not, include those on the perfect crystal, and the semilocal search for the defect's structures."]}}